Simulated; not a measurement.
{"formula": "C32H40N2O4", "space_group": "P1", "property": "relaxed structure and formation energy", "method": {"name": "r²SCAN+rVV10", "program": "dft", "known_error": "On molecular and organic crystals with hydrogen in our tests, none with a Hubbard U, it put 14 formation energies 0.1 eV per atom below their measured enthalpies, and made volumes 5% too small, on average. Its competing phases and elements may have used any of our builds. Put on one zero, their energies agreed within 0.13 meV per atom in nine of ten, but about one magnetic run in fifty ended in another state."}, "notes": ["The hull is built from a list of measured and predicted phases of these elements, in the same method. Most of those were relaxed by a learned potential and then loosely by DFT, which in a few left the potential's cell as it was.", "The formation energy leaves out zero-point energy, which matters with so much hydrogen, and in our tests those of compounds rich in N–H bonds lay 0.06 to 0.19 eV per atom below their measured enthalpies.", "The cohesive energy is relative to free atoms, and not to free molecules.", "An organic compound can lie far above the hull and still keep, since its bonds change only over high barriers.", "The groups are judged by their atoms' distances, and leave out bonds to metals.", "A label such as C1 counts that element's sites, in the structure's order.", "The formation energy is relative to graphite, H₂ molecules, O₂ molecules and N₂ molecules.", "Our list of phases has no other structure of this formula, so none was compared.", "In a crystal of molecules, the gap in r²SCAN+rVV10 was typically 35 to 45% narrower than by G₀W₀ in our tests."], "structure": {"cell": {"a": 7.846, "b": 8.225, "c": 10.41, "alpha": 84.09, "beta": 86.95, "gamma": 76.03}, "sites": [["C", "1a", 0, 0, 0], ["C", "1a", 0.008, 0.5402, 0.7722], ["C", "1a", 0.0154, 0.4484, 0.0086], ["C", "1a", 0.0216, 0.9842, 0.2388], ["C", "1a", 0.0398, 0.0489, 0.6416], ["C", "1a", 0.067, 0.0298, 0.874], ["C", "1a", 0.0921, 0.0128, 0.1062], ["C", "1a", 0.2068, 0.0864, 0.6248], ["C", "1a", 0.2344, 0.0708, 0.8561], ["C", "1a", 0.2571, 0.0543, 0.0886], ["C", "1a", 0.3013, 0.099, 0.7298], ["C", "1a", 0.3266, 0.0815, 0.9672], ["C", "1a", 0.363, 0.6316, 0.1908], ["C", "1a", 0.3808, 0.6942, 0.4646], ["C", "1a", 0.417, 0.5131, 0.4324], ["C", "1a", 0.4359, 0.3217, 0.2569], ["C", "1a", 0.441, 0.6122, 0.0537], ["C", "1a", 0.4618, 0.4928, 0.2866], ["C", "1a", 0.5841, 0.4027, 0.4994], ["C", "1a", 0.6303, 0.7371, 0.8146], ["C", "1a", 0.6395, 0.6019, 0.0445], ["C", "1a", 0.6564, 0.4982, 0.279], ["C", "1a", 0.6859, 0.4214, 0.8553], ["C", "1a", 0.6912, 0.8433, 0.5706], ["C", "1a", 0.7178, 0.5807, 0.905], ["C", "1a", 0.7356, 0.3814, 0.3965], ["C", "1a", 0.7313, 0.748, 0.6895], ["C", "1a", 0.7417, 0.4686, 0.1462], ["C", "1a", 0.9, 0.6514, 0.6707], ["C", "1a", 0.9176, 0.5744, 0.9046], ["C", "1a", 0.9341, 0.4754, 0.1425], ["C", "1a", 0.9724, 0.0221, 0.7638], ["H", "1a", 0.0148, 0.3217, 0.9861], ["H", "1a", 0.0277, 0.4071, 0.7563], ["H", "1a", 0.0617, 0.6245, 0.5018], ["H", "1a", 0.1396, 0.5642, 0.77], ["H", "1a", 0.1534, 0.4548, 0.005], ["H", "1a", 0.2061, 0.0839, 0.4387], ["H", "1a", 0.2228, 0.6331, 0.1925], ["H", "1a", 0.2775, 0.3408, 0.4751], ["H", "1a", 0.2581, 0.7683, 0.4236], ["H", "1a", 0.2959, 0.3239, 0.2613], ["H", "1a", 0.3272, 0.0635, 0.1733], ["H", "1a", 0.3709, 0.6982, 0.5694], ["H", "1a", 0.3734, 0.7534, 0.2186], ["H", "1a", 0.3716, 0.7183, 0.9893], ["H", "1a", 0.4278, 0.1309, 0.7148], ["H", "1a", 0.4155, 0.4992, 0.0195], ["H", "1a", 0.4532, 0.1138, 0.9545], ["H", "1a", 0.4854, 0.2913, 0.1604], ["H", "1a", 0.5021, 0.2186, 0.325], ["H", "1a", 0.4854, 0.7536, 0.4278], ["H", "1a", 0.4948, 0.7349, 0.7964], ["H", "1a", 0.5598, 0.2811, 0.5372], ["H", "1a", 0.546, 0.4336, 0.8422], ["H", "1a", 0.5736, 0.9366, 0.5423], ["H", "1a", 0.6128, 0.4627, 0.5817], ["H", "1a", 0.6207, 0.8497, 0.8655], ["H", "1a", 0.6579, 0.7237, 0.0696], ["H", "1a", 0.6615, 0.6268, 0.296], ["H", "1a", 0.7365, 0.3422, 0.1236], ["H", "1a", 0.7339, 0.31, 0.9219], ["H", "1a", 0.7521, 0.3971, 0.7621], ["H", "1a", 0.7765, 0.2511, 0.3721], ["H", "1a", 0.8521, 0.4135, 0.4298], ["H", "1a", 0.8587, 0.8785, 0.3448], ["H", "1a", 0.8443, 0.9939, 0.777], ["H", "1a", 0.8733, 0.9685, 0.0136], ["H", "1a", 0.9273, 0.7006, 0.9246], ["H", "1a", 0.9427, 0.5985, 0.1703], ["H", "1a", 0.9681, 0.0411, 0.5572], ["H", "1a", 1.0061, 0.3799, 0.2139], ["O", "1a", 0.086, 0.0221, 0.3336], ["O", "1a", 0.2603, 0.4616, 0.4771], ["O", "1a", 0.2765, 0.1135, 0.5045], ["O", "1a", 0.8872, 0.9144, 0.2481], ["N", "1a", 0.8234, 0.8038, 0.4842], ["N", "1a", 0.9496, 0.6867, 0.5474]], "relaxed_in": "r²SCAN+rVV10", "before_relaxation": {"source": "a measured one from the Crystallography Open Database", "space_group": "P1", "cell": {"a": 7.953, "b": 8.64, "c": 10.458, "alpha": 83.34, "beta": 86.97, "gamma": 75.43}, "sites": [["C", "1a", 0, 0, 0], ["C", "1a", 0.0009, 0.5468, 0.7715], ["C", "1a", 0.0052, 0.448, 0.0068], ["C", "1a", 0.0242, 0.9835, 0.237], ["C", "1a", 0.0342, 0.0511, 0.6429], ["C", "1a", 0.0627, 0.0318, 0.8705], ["C", "1a", 0.0891, 0.0142, 0.1036], ["C", "1a", 0.1946, 0.0934, 0.6246], ["C", "1a", 0.2236, 0.0756, 0.855], ["C", "1a", 0.2493, 0.0574, 0.0843], ["C", "1a", 0.288, 0.1066, 0.7262], ["C", "1a", 0.3149, 0.0865, 0.9636], ["C", "1a", 0.3599, 0.6358, 0.1858], ["C", "1a", 0.3873, 0.6747, 0.4656], ["C", "1a", 0.4116, 0.509, 0.425], ["C", "1a", 0.4224, 0.3389, 0.2444], ["C", "1a", 0.4369, 0.6225, 0.0495], ["C", "1a", 0.4537, 0.4967, 0.2798], ["C", "1a", 0.571, 0.3894, 0.4889], ["C", "1a", 0.6286, 0.7399, 0.813], ["C", "1a", 0.6352, 0.6029, 0.0408], ["C", "1a", 0.6481, 0.4938, 0.2737], ["C", "1a", 0.6786, 0.4382, 0.8497], ["C", "1a", 0.6911, 0.8429, 0.5697], ["C", "1a", 0.7122, 0.5862, 0.902], ["C", "1a", 0.7229, 0.3749, 0.3905], ["C", "1a", 0.7294, 0.7511, 0.6879], ["C", "1a", 0.7322, 0.4704, 0.1414], ["C", "1a", 0.8947, 0.6577, 0.6706], ["C", "1a", 0.9099, 0.5743, 0.9041], ["C", "1a", 0.9245, 0.4704, 0.1397], ["C", "1a", 0.9713, 0.0219, 0.7645], ["H", "1a", 0.004, 0.342, 0.9853], ["H", "1a", 0.0139, 0.4363, 0.7546], ["H", "1a", 0.0428, 0.6469, 0.5107], ["H", "1a", 0.1157, 0.5667, 0.7709], ["H", "1a", 0.1255, 0.4536, 0.0072], ["H", "1a", 0.1998, 0.0999, 0.4497], ["H", "1a", 0.2378, 0.6365, 0.1855], ["H", "1a", 0.2688, 0.3669, 0.4707], ["H", "1a", 0.288, 0.7461, 0.424], ["H", "1a", 0.3001, 0.3449, 0.2491], ["H", "1a", 0.3109, 0.066, 0.1552], ["H", "1a", 0.3694, 0.6708, 0.5573], ["H", "1a", 0.3686, 0.7365, 0.214], ["H", "1a", 0.3813, 0.7182, 0.9946], ["H", "1a", 0.393, 0.1355, 0.7123], ["H", "1a", 0.4106, 0.531, 0.0166], ["H", "1a", 0.421, 0.1138, 0.9529], ["H", "1a", 0.466, 0.3218, 0.1585], ["H", "1a", 0.4817, 0.2511, 0.3036], ["H", "1a", 0.489, 0.7131, 0.4413], ["H", "1a", 0.5104, 0.7389, 0.7954], ["H", "1a", 0.5463, 0.2853, 0.5125], ["H", "1a", 0.5556, 0.4498, 0.8458], ["H", "1a", 0.5873, 0.9196, 0.5526], ["H", "1a", 0.5997, 0.4286, 0.5661], ["H", "1a", 0.6242, 0.8339, 0.8568], ["H", "1a", 0.6539, 0.7038, 0.0641], ["H", "1a", 0.6557, 0.6002, 0.2928], ["H", "1a", 0.7231, 0.3661, 0.1182], ["H", "1a", 0.729, 0.3434, 0.9056], ["H", "1a", 0.7301, 0.4287, 0.7649], ["H", "1a", 0.7613, 0.2661, 0.3667], ["H", "1a", 0.8202, 0.4041, 0.4249], ["H", "1a", 0.8598, 0.8999, 0.3215], ["H", "1a", 0.8651, 0.9949, 0.7763], ["H", "1a", 0.896, 0.969, 0.0131], ["H", "1a", 0.9223, 0.6785, 0.925], ["H", "1a", 0.9363, 0.5714, 0.1653], ["H", "1a", 0.9718, 0.0432, 0.5722], ["H", "1a", 0.9853, 0.3842, 0.201], ["O", "1a", 0.0874, 0.0157, 0.3292], ["O", "1a", 0.2503, 0.4688, 0.4672], ["O", "1a", 0.2602, 0.1244, 0.5023], ["O", "1a", 0.8929, 0.9166, 0.2468], ["N", "1a", 0.8209, 0.8075, 0.4845], ["N", "1a", 0.9447, 0.6933, 0.548]]}}, "values": {"formation_energy_eV_per_atom": -0.192, "energy_above_hull_meV_per_atom": 119, "cohesive_energy_eV_per_atom": 4.82, "band_gap_eV": 3.15, "gap_is_direct": false, "least_direct_gap_eV": 3.16, "density_g_per_cm3": 1.32, "volume_Å3_per_atom": 8.31, "magnetic_order": "none", "covalent_groups_of_non_metals_per_formula_unit": {"C11H8O3": 1, "C21H32N2O": 1}, "dimensions_of_bonding": 0, "is_polar": true, "nearest_neighbours_Å": {"H–O": 0.97, "H–N": 1.02, "C–H": 1.08, "C–O": 1.23, "C–N": 1.34, "C–C": 1.37}, "neighbours": {"C1, C5, C10, C11, C12 and C32": "1 H at 1.08 to 1.09 Å and 2 C at 1.37 to 1.42 Å (C–C–C 120 to 121°)", "C2, C3, C13, C17, C19, C20, C26 and C31": "2 H at 1.09 to 1.10 Å (106 to 107° apart) and 2 C at 1.48 to 1.56 Å (C–C–C 104 to 113°)", "C4": "2 O at 1.23 and 1.31 Å (123° apart) and 1 C at 1.48 Å", "C6, C7, C9 and C27": "3 C at 1.38 to 1.49 Å", "C8": "1 O at 1.36 Å and 2 C at 1.38 and 1.41 Å", "C14, C16 and C23": "3 H at 1.09 Å and 1 C at 1.52 to 1.54 Å", "C15": "1 O at 1.43 Å and 3 C (1 at 1.52 and 2 at 1.56 Å)", "C18 and C25": "4 C at 1.52 to 1.56 Å", "C21, C22, C28 and C30": "1 H at 1.10 Å and 3 C at 1.52 to 1.56 Å", "C24": "1 H at 1.08 Å, 1 N at 1.34 Å and 1 C at 1.40 Å (N–C–C 111°)", "C29": "1 N at 1.34 Å and 2 C at 1.38 and 1.48 Å", "H1, H2, H4, H5, H7, H9, H10, H11, H12, H13, H14, H15, H16, H17, H18, H19, H20, H21, H22, H23, H24, H25, H26, H27, H28, H29, H30, H31, H32, H33, H35, H36, H37, H38, H39 and H40": "1 C at 1.08 to 1.10 Å", "H3": "1 N at 1.02 Å, facing 1 O at 1.82 Å (N–H···O 158°)", "H6": "1 O at 0.99 Å, facing 1 O at 1.67 Å (O–H···O 176°)", "H8": "1 O at 0.97 Å, facing 1 O at 1.87 Å (O–H···O 167°)", "H34": "1 O at 1.05 Å, facing 1 N at 1.55 Å (O–H···N 173°)", "O1": "1 C at 1.23 Å", "O2, O3 and O4": "1 H at 0.97 to 1.05 Å and 1 C at 1.31 to 1.43 Å", "N1": "1 C at 1.34 Å and 1 N at 1.35 Å (C–N–N 106°)", "N2": "1 H at 1.02 Å, 1 C at 1.34 Å and 1 N at 1.35 Å (C–N–N 112°)"}, "lowest_mixture_of_other_formulas": [{"formula": "CH4", "space_group": "I-43m", "share_of_atoms": 0.417, "formation_energy_eV_per_atom": -0.258, "structure_is_from": "the Materials Project"}, {"formula": "C", "share_of_atoms": 0.327}, {"formula": "NH3·H2O", "space_group": "Pbca", "share_of_atoms": 0.179, "formation_energy_eV_per_atom": -0.675}, {"formula": "H2O", "space_group": "R-3", "share_of_atoms": 0.077, "formation_energy_eV_per_atom": -1.067, "structure_is_from": "the Materials Project"}], "energy_above_that_mixture_meV_per_atom": 119}, "measured": ["Measured at an unlisted temperature: a = 7.953 Å, b = 8.640 Å, c = 10.458 Å, α = 83.34°, β = 86.97° and γ = 75.43° (Tilborg et al., Crystal Growth & Design, 2014; COD 4511302). The relaxed volume is 6.1% smaller. In the measured cell, the relaxed fractional coordinates put every atom but H within 0.19 Å of its measured place, and every H within 0.38 Å. A measured place of H is often rough, above all where it was found with X-rays, which hardly see H and put it too near the atom that it is bonded to."], "notes_on_the_results": {"notes": ["DFT reaches this structure both by itself and after a learned potential has taken the relaxation's first steps. No distortion of lower symmetry was looked for, except any that an order of spins or orbitals brings, so the crystal may be unstable against one.", "Its volume ends 6% smaller than in the measured structure from which it began. The calculation leaves out thermal and zero-point expansion.", "The strongest bonds, judged by their lengths, form separate C₂₁H₃₂ON₂ and C₁₁H₈O₃ groups, and the shortest contact between those is H–N at 1.55 Å. Between atoms other than H it is O–N at 2.60 Å.", "No moments survive from a start with parallel spins.", "The band gap is indirect, from the zone-boundary point k = (0.5, 0.5, 0.5) to the zone-boundary point k = (0.5, 0, 0). The least direct gap lies at the zone-boundary point k = (0.5, 0.5, 0.5). Here k is in the reciprocal axes of the conventional cell."]}, "run_times": {"relaxation_and_ground_state": ["The learned potential PET-MAD, first guess at the structure, which DFT may not use (78 atoms): 90 s on 4 vCPUs (AMD EPYC).", "r²SCAN+rVV10 single point, 2 runs (78 atoms, 18 k-points, spin-polarised): 26 to 31 s each on 16 vCPUs (Intel Xeon).", "r²SCAN+rVV10 relaxation, 4 runs (78 atoms): from 14 s (18 k-points, 2 steps) to 76 s (18 k-points, 12 steps) on 16 vCPUs, summing to 3.2 min.", "r²SCAN+rVV10 single point with band energies, 2 runs (78 atoms, 18 k-points): 70 s (bands at 95 k-points) and 76 s (bands at 62 k-points) on 16 vCPUs (Intel Xeon).", "Together these used 1.9 vCPU-hours."]}}